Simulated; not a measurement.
{"reaction": "Hf(NMe2)3(OiPr) → Hf(NMe2)2(OiPr) + NMe2", "what": "Loss of NMe2 from tris(dimethylamido)(isopropoxo)hafnium as a radical, in the gas", "ligands": {"NMe2": "dimethylamido", "OiPr": "isopropoxo"}, "about": "Each species is calculated as one uncharged molecule in vacuum, in its lowest form found, whatever its form in a real solid, liquid or vapour. Molecules are chosen to fill series, and some have never been made.", "series": ["Loss of NMe2 from M(NMe2)3(OiPr) as a radical, in the gas", "Loss of X from Hf(OiPr)X3 as a radical, in the gas", "Loss of NMe2 from Hf(NMe2)3Z as a radical, in the gas", "Loss of NMe2 from Hf(NMe2)ₙ(OiPr)₄₋ₙ as a radical, in the gas"], "method": {"program": "The DFT code, in Gaussian basis sets, with all electrons and scalar relativity (X2C).", "structures": "Shapes, conformers and spins were searched with the learned potential OrbMol-v2. The lowest few of each spin were then relaxed in PBE0-D3(BJ), which also gave the harmonic vibrations. That used x2c-TZVPPall on C and H, and the energies' basis on other atoms.", "energies": "Single points on those structures, each with a search for lower electronic states, in x2c-TZVPPall (quadruple zeta from K on) with added diffuse functions, and with no counterpoise correction. Open shells are unrestricted, and so is a singlet where that lowers it. Each species has the spin that is lowest in ωB97M-V, which is the main method. ωB97M(2) is a double hybrid. Its second-order term can fail badly for a partly filled d shell, above all in the first row.", "CCSD(T)": "On restricted Hartree–Fock orbitals, in x2c-TZVPPall, plus MP2's change on going to x2c-QZVPPall with added diffuse functions. Hf to Hg instead have cc-pwCVTZ-PP and cc-pwCVQZ-PP, with core potentials. The valence is correlated, with any shells just under it, and the rest is frozen. It isn't extrapolated to a complete basis.", "thermal_terms": "An ideal gas at 1 bar, of rigid rotors with PBE0-D3(BJ)'s unscaled harmonic vibrations. The entropy of modes under about 100 cm⁻¹ is damped by Grimme's formula. Only one conformer counts, so entropies and free energies of floppy molecules are rough. All the methods share these terms, and the spin–orbit shift.", "charges_and_bond_orders": "Intrinsic charges and spin populations come from the DFT code's own form of intrinsic atomic orbitals, and bond orders are Wiberg–Mayer indices in similar orbitals.", "spin_orbit_coupling": "Its shift is that of self-consistent two-component PBE0, in a triple-zeta basis with spin–orbit core potentials on heavy atoms. A light degenerate radical has its first-order lowering instead, and a free F, Cl or Br atom has its hydride's shift plus that lowering (an atom's from the DFT code's built-in PBE atom)."}, "check_against_measurements": "This reaction counts as unchecked, as the check had too few cases like it. On 30 measured transition metals' bond enthalpies (nearly all to F, Cl or methyl, and none of them to Zr or Hf), ωB97M-V is off by a mean of 18 kJ/mol (4.8%), and passes the marks that were set beforehand.", "check_of_the_search": "Of 139 random reactions that were searched again, with 2.5 times the effort and other random starts, 0 of 263 species and 2 of 32 saddles came out over 4 kJ/mol lower. The largest fall in a barrier was 41 kJ/mol (13%). The reaction enthalpies moved by a mean of 0.1 kJ/mol (0.04%). That leaves out 1 whose repeat hadn't ended.", "products_less_reactants": {"enthalpy_at_298_K_kJ_per_mol": {"ωB97M-V": 391.0, "PBE0-D3(BJ)": 371.8, "r²SCAN-D4": 362.5, "ωB97M(2)": 394.8, "CCSD(T)": 393.9}, "agreement": "The 5 values agree on its sign. They span 32 kJ/mol, or 8% of ωB97M-V's.", "its_parts_kJ_per_mol": {"ωB97M-V electronic energy": 400.1, "spin–orbit shift": 0.2, "PBE0-D3(BJ) zero-point energy": -10.7, "heating to 298 K": 1.4}, "PBE0-D3(BJ)_entropy_at_298_K_J_per_mol_K": 196, "ωB97M-V_Gibbs_energy_at_1_bar_kJ_per_mol": {"298 K": 332, "500 K": 292, "700 K": 252}, "D3(BJ)_dispersion's_part_of_PBE0's_value_kJ_per_mol": 20.5}, "the_broken_bond_in_PBE0-D3(BJ)": {"ligand": "NMe2", "distances_Å": {"Hf–N": 2.034}, "bond_order": 0.96, "relaxed_force_constant_N_per_m": 305, "ligand's_intrinsic_charge_e": -0.34, "ligand's_Bader_charge_e": -0.6, "electronic_energy_to_part_the_unrelaxed_fragments_kJ_per_mol": 403, "their_relaxation_afterwards_kJ_per_mol": {"the rest": -21, "the ligand": -1}}, "ceilings_on_the_rate": {"method": "A rough ceiling, as no path was searched: the equilibrium constant, times the rate at which the two products would rejoin if every collision of hard spheres 5 Å across did so, and at most kT/h. A barrier to rejoining, a change of spin or the need to line up makes the real rate lower, perhaps by powers of ten. It's the forward rate alone, in the high-pressure limit, so a small molecule at a reactor's pressure can be far slower, and a surface far faster. The rates aren't checked against measurements, and an error of 10 kJ/mol changes one 8-fold at 300 °C. The methods share their entropies, whose error can be tenfold too, and isn't in the spread.", "200 °C": {"log10_of_the_rate_per_s": {"ωB97M-V": -23.0, "PBE0-D3(BJ)": -20.9, "r²SCAN-D4": -19.9, "ωB97M(2)": -23.4, "CCSD(T)": -23.3}, "spread_across_methods_in_powers_of_ten": 3.6, "in_ωB97M-V": {"set_by": "the products' parting", "ΔH_kJ_per_mol": 389, "log10_of_the_prefactor_of_exp(−ΔH/RT)_per_s": 20.0}}, "300 °C": {"log10_of_the_rate_per_s": {"ωB97M-V": -15.5, "PBE0-D3(BJ)": -13.7, "r²SCAN-D4": -12.9, "ωB97M(2)": -15.8, "CCSD(T)": -15.8}, "spread_across_methods_in_powers_of_ten": 2.9, "in_ωB97M-V": {"set_by": "the products' parting", "ΔH_kJ_per_mol": 388, "log10_of_the_prefactor_of_exp(−ΔH/RT)_per_s": 19.9}}, "400 °C": {"log10_of_the_rate_per_s": {"ωB97M-V": -10.2, "PBE0-D3(BJ)": -8.7, "r²SCAN-D4": -8.0, "ωB97M(2)": -10.5, "CCSD(T)": -10.5}, "spread_across_methods_in_powers_of_ten": 2.5, "in_ωB97M-V": {"set_by": "the products' parting", "ΔH_kJ_per_mol": 387, "log10_of_the_prefactor_of_exp(−ΔH/RT)_per_s": 19.8}}}, "species": [{"species": "Hf(NMe2)3(OiPr)", "name": "tris(dimethylamido)(isopropoxo)hafnium", "formula": "C9H25HfN3O", "spin": "singlet", "starts_relaxed": {"by the learned potential": 40, "by DFT, until clearly higher": 2}, "in_PBE0-D3(BJ)": {"bonds_to_the_centre": [{"ligand": "NMe2", "count": 3, "distances_Å": {"Hf–N": 2.034}, "bond_order": 0.96, "relaxed_force_constant_N_per_m": 305, "ligand's_intrinsic_charge_e": -0.34}, {"ligand": "OiPr", "count": 1, "distances_Å": {"Hf–O": 1.93}, "bond_order": 0.97, "relaxed_force_constant_N_per_m": 355, "ligand's_intrinsic_charge_e": -0.38}], "angles_degrees": {"N–Hf–N": [106, 108], "N–Hf–O": [111, 112]}, "centre's_charge_e": {"intrinsic": 1.41, "Bader": 2.5}, "dipole_moment_D": 0.59, "highest_filled_level_eV": -5.83, "orbital_gap_eV": 5.54, "zero_point_energy_kJ_per_mol": 896.0, "entropy_at_298_K_J_per_mol_K": 661, "strongest_harmonic_infrared_bands_[cm⁻¹,km/mol]": [[991, 367], [1223, 511], [1291, 141], [2963, 696], [2995, 350]], "atoms_Å": "Hf 0.000 0.000 0.000; C -2.567 -1.614 0.148; N -1.422 -1.291 -0.669; C -1.479 -1.933 -1.957; H -2.631 -2.692 0.354; H -2.519 -1.099 1.113; H -3.511 -1.318 -0.333; H -0.615 -1.654 -2.564; H -2.385 -1.652 -2.514; H -1.485 -3.029 -1.866; C 0.290 1.641 -2.480; N 0.994 0.721 -1.621; C 2.349 0.500 -2.053; H 0.774 2.628 -2.516; H -0.737 1.799 -2.133; H 0.227 1.270 -3.514; H 2.857 -0.191 -1.378; H 2.928 1.436 -2.078; H 2.388 0.072 -3.065; C 1.489 -2.478 1.258; N 1.361 -1.056 1.075; C 2.332 -0.317 1.846; H 0.734 -3.008 0.674; H 1.365 -2.768 2.312; H 2.477 -2.841 0.939; H 2.237 -0.509 2.925; H 2.214 0.762 1.698; H 3.362 -0.572 1.556; C 0.005 3.046 2.584; C -1.137 2.599 1.690; C -1.502 3.660 0.667; O -0.803 1.409 1.046; H 0.890 3.264 1.980; H -0.261 3.947 3.141; H 0.260 2.261 3.298; H -2.016 2.406 2.320; H -1.812 4.586 1.156; H -2.321 3.313 0.035; H -0.642 3.876 0.029"}}, {"species": "Hf(NMe2)2(OiPr)", "name": "bis(dimethylamido)(isopropoxo)hafnium", "formula": "C7H19HfN2O", "spin": "doublet", "⟨S²⟩_in_ωB97M-V": 0.752, "starts_relaxed": {"by the learned potential": 32, "by DFT, until clearly higher": 2}, "in_PBE0-D3(BJ)": {"bonds_to_the_centre": [{"ligand": "NMe2", "count": 2, "distances_Å": {"Hf–N": 2.025}, "bond_order": 1.0, "relaxed_force_constant_N_per_m": 296, "ligand's_intrinsic_charge_e": -0.33}, {"ligand": "OiPr", "count": 1, "distances_Å": {"Hf–O": 1.909}, "bond_order": 1.05, "relaxed_force_constant_N_per_m": 389, "ligand's_intrinsic_charge_e": -0.35}], "angles_degrees": {"N–Hf–N": [123], "N–Hf–O": [117, 120]}, "centre's_charge_e": {"intrinsic": 1.03, "Bader": 1.93}, "centre's_intrinsic_spin_population": 1.05, "dipole_moment_D": 0.3, "highest_filled_level_eV": -4.1, "orbital_gap_eV": 3.08, "zero_point_energy_kJ_per_mol": 682.5, "entropy_at_298_K_J_per_mol_K": 578, "strongest_harmonic_infrared_bands_[cm⁻¹,km/mol]": [[988, 197], [1222, 516], [2975, 454], [3011, 190], [3086, 118]], "atoms_Å": "Hf 0.000 0.000 0.000; C -0.209 0.264 3.028; N -0.105 -0.650 1.915; C -0.091 -2.022 2.355; H -0.221 1.300 2.682; H 0.638 0.156 3.721; H -1.129 0.095 3.605; H -1.001 -2.275 2.917; H 0.768 -2.233 3.007; H -0.036 -2.711 1.507; C 0.509 -2.667 -1.555; N 0.240 -1.252 -1.578; C 0.158 -0.751 -2.930; H -0.287 -3.242 -2.048; H 0.597 -3.038 -0.530; H 1.452 -2.906 -2.067; H 1.096 -0.913 -3.480; H -0.645 -1.242 -3.497; H -0.047 0.324 -2.940; C -1.547 3.783 0.033; C -0.309 3.223 -0.641; C -0.374 3.356 -2.150; O -0.141 1.883 -0.281; H -1.668 4.844 -0.197; H -1.476 3.671 1.116; H -2.435 3.249 -0.310; H 0.568 3.776 -0.279; H -1.241 2.815 -2.538; H -0.462 4.403 -2.446; H 0.526 2.944 -2.610"}}, {"species": "NMe2", "name": "dimethylaminyl radical", "formula": "C2H6N", "smiles": "C[N]C", "spin": "doublet", "⟨S²⟩_in_ωB97M-V": 0.754}], "run_times": ["search over shapes, conformers and spins, with the learned potential OrbMol-v2, 3 runs (9 to 39 atoms): 11 to 531 s each on 4 vCPUs (AMD EPYC).", "PBE0-D3(BJ) relaxations and vibrations, in the DFT code, 2 runs (30 to 39 atoms): 806 to 937 s each on 16 vCPUs (AMD EPYC).", "single points in four functionals, with PBE0's charges and bond orders, in the DFT code, 2 runs (30 to 39 atoms): 270 to 358 s each on 16 vCPUs (AMD EPYC).", "PBE0-D3(BJ) relaxations and vibrations, in the DFT code (9 atoms): 16 s on 4 vCPUs (AMD EPYC).", "single points in four functionals, with PBE0's charges and bond orders, in the DFT code (9 atoms): 31 s on 4 vCPUs (AMD EPYC).", "PBE0 single points without and with spin–orbit coupling, in the DFT code (39 atoms): 29 s on 16 vCPUs (AMD EPYC).", "CCSD(T) in a triple-zeta basis, and MP2 in a quadruple-zeta one, in the DFT code, 2 runs (30 to 39 atoms): 129 to 181 s each on one H200.", "PBE0 single points without and with spin–orbit coupling, in the DFT code (30 atoms): 347 s on 8 vCPUs (AMD EPYC).", "PBE0 single points without and with spin–orbit coupling, in the DFT code (9 atoms): 23 s on 4 vCPUs (AMD EPYC).", "CCSD(T) in a triple-zeta basis, and MP2 in a quadruple-zeta one, in the DFT code (9 atoms): 28 s on 8 vCPUs (AMD EPYC).", "PBE0-D3(BJ) single points of the two unrelaxed fragments, in the DFT code (30 atoms): 34 s on 16 vCPUs (AMD EPYC)."]}